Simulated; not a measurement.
{"formula": "HfMnPt2", "space_group": "P4/mmm", "property": "optical response and colour of a metal", "method": {"name": "r²SCAN", "program": "dft", "known_error": "In our tests on 21 metals, its reflectance near 633 nm missed the measured one by 4 percentage points in the median, but by 19 to 28 in copper, TiN and AuAl₂, and in an earlier test by 38 in VN."}, "notes": ["The spectrum is that of independent particles, without local fields or spin–orbit coupling. The free electrons' damping isn't calculated, but taken as 0.1 eV. The transitions between bands are smeared by 0.1 eV, and their lifetimes, which would smooth peaks and dips, are left out.", "A reflectance is a flat surface's at normal incidence, and the colour is that of its mirror reflection in daylight. They and ε are means over polarisations. The film is free-standing and has that mean ε, and the sunlight is AM1.5G. The sphere is far smaller than the wavelength, and a value for a range is a mean over photon energy. The dip is the lowest clear local minimum from 390 to 750 nm, and its place is only rough.", "These are the figures of the magnetic order that is given, and can change much with that order. The plasma energy and colour can be far off if the moments are false.", "The lowest plasmon is taken as the first energy at which ε₁ rises through zero with an ε₂ under 2, or under 5 if that zero is sharp.", "The remaining notes are on the crystal's structure and ground state.", "r²SCAN can give a metal moments that are too large, or that the real one lacks, and can choose the wrong order."], "values": {"unscreened_plasma_energy_of_free_electrons_eV": 5.34, "least_unscreened_plasma_energy_over_polarisations_eV": 3.46, "polarisation_of_plasmon_and_onset": "across c", "lowest_plasmon_eV": null, "interband_onset_eV": null, "reflectance_percent": {"450 nm": 40, "550 nm": 51, "633 nm": 47, "650 nm": 47}, "permittivity_at_633_nm": {"ε1": 4.6, "ε2": 17}, "dip_in_reflectance": {"wavelength_nm": 410, "reflectance_percent": 36}, "interband_ε2": {"0.5 eV": 14, "0.75 eV": 25, "1 eV": 31, "1.25 eV": 17, "1.5 eV": 15, "2 eV": 17, "3 eV": 9.8, "5 eV": 13}, "colour_CIELAB": {"L*": 76, "a*": -7, "b*": 10, "C*": 12}, "sunlight_absorbed_by_an_opaque_piece_percent": 45, "daylight_through_a_10_nm_film_percent": 25, "width_of_hyperbolic_range_eV": 0.0, "absorption_of_a_small_sphere_in_water_um2_per_um3": {"400 to 700 nm": 16, "700 to 1350 nm": 7.1}, "mean_interband_ε2_from_800_to_2500_nm": 21}, "structure": {"cell": {"a": 3.401, "c": 5.732}, "sites": [["Hf", "1a", 0, 0, 0], ["Mn", "1b", 0, 0, 0.5], ["Pt", "2h", 0.5, 0.5, 0.2561]], "relaxed_in": "r²SCAN", "starting_structure": "a calculated one from the Alexandria database"}, "ground_state": {"method": "r²SCAN", "program": "dft", "energy_above_hull_meV_per_atom": 67, "magnetic_order": "ferromagnetic"}, "notes_on_the_results": {"notes": ["The free electrons' plasma energy is 5.34 eV (6.1 across c and 3.5 along c). The plasmon is given for light polarised across c, where the crystal conducts best. That polarisation's ε₁ first rises through zero at 1.64 eV, but with an ε₂ of 13 that is too damped to count as a plasmon. That polarisation has no plasmon up to 24 eV.", "Up to 8 eV, the mean ε₂ of the transitions between bands has local peaks of 31 at 0.9 eV, 19 at 2.2 eV and 14 at 4.8 eV. For light polarised across c, the ε₂ of the transitions between bands is already over 1 at 0.3 eV, the lowest energy that is looked at, so no onset is given.", "At 633 nm, depending on the polarisation, it reflects 44% across c and 53% along c, a contrast of 9 points.", "Between 0.5 and 5 eV, a small sphere of it in water absorbs with its most prominent peak at 2.68 eV, where its cross-section for each volume is 22 μm² per μm³ and ε is 1.8 + 9.1i for the polarisation that absorbs most. By 5 eV that cross-section has risen further, to 40. The sphere's plasmon needs ε₁ near −3.5 and a small ε₂.", "From 0.51 eV to 1.16 eV, ε₁ is negative for one polarisation and positive for another, and that is the widest of several such stretches. But to count as hyperbolic it has to be larger in size than ε₂ in both, and no such range is 0.05 eV wide. Within that stretch it comes nearest at 0.67 eV, where ε is −49 + 26i across c and 18 + 38i along c."]}, "run_times": {"this_property": ["r²SCAN single point with independent-particle optics (4 atoms, 3,136 k-points, 1,568-point k-mesh for the optics, 83 bands, k·p interpolation between the k-points, spin-polarised): 3.3 min on 4 vCPUs (Intel Xeon)."]}}